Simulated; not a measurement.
{"formula": "Mg2Si5N8", "space_group": "Cc", "property": "lattice thermal conductivity", "of": {"temperature_K": 300}, "method": {"name": "the phonons' Boltzmann equation with three-phonon, four-phonon and isotope scattering, and wave-like tunnelling between branches, on forces from r²SCAN", "program": "The DFT code, phono3py 4.13 and FourPhonon 1.3, with our own scripts for the force constants", "known_error": "In our test of r²SCAN near 300 K on 44 crystals that are bonded in three dimensions, it lay typically 13% above single crystals' measured values and 50% above polycrystals', and one in ten was off by a factor of 2."}, "notes": ["The crystal is taken as perfectly ordered, and any mixing of its elements on one kind of site, as in a solid solution, would usually lower the conductivity, and greatly if their masses differ widely.", "The conductivity is a mean over directions, for the perfect lattice as it is at 0 K, whether or not that survives to this temperature.", "The force constants were fitted to the forces in 142 randomly displaced supercells, with Born charges found by perturbation theory with r²SCAN.", "The strongest bonds set the cubic forces' share, which says little of a loosely held atom.", "The carriers' medians are weighted by the heat that each mode carries, and that of the free path needn't be the product of the other two. These medians follow whichever modes still carry the heat, so more scattering can raise them.", "Branches are counted from the lowest at each wavevector.", "The phonons' mesh has 210 wavevectors, and a listed mode's share of the heat is that of all its equivalent wavevectors together. The modes nearest Γ also stand for the longer waves that the mesh misses, so their shares, and those of the lowest frequencies, depend on the mesh.", "Tunnelling between branches is in the conductivity, and is left out of the shares of the heat and of the medians.", "The grains' walls are taken to scatter every phonon. The values by axis within one grain have the bulk crystal's tunnelling.", "An element's sites are numbered in the order in which the structure lists them.", "Wavevectors q are in the reciprocal axes of the conventional cell.", "The remaining notes are on the crystal's structure and ground state.", "The gap in r²SCAN is typically 20 to 30% too narrow, by our tests."], "values": {"conductivity_W_per_m_K": 9.2, "conductivity_by_axis_W_per_m_K": {"a": 9.9, "b": 6.7, "c": 12}, "principal_conductivities_W_per_m_K": [6.7, 8.9, 12], "isotopically_pure_conductivity_W_per_m_K": 9.3, "conductivity_in_100_nm_grains_W_per_m_K": 4.6, "conductivity_by_axis_within_one_100_nm_grain_W_per_m_K": {"a": 5.0, "b": 4.2, "c": 5.2}, "frequency_below_which_heat_is_carried_in_100_nm_grains_cm-1": {"50%": 114, "90%": 448}, "percent_of_heat_by_the_lowest_three_branches_in_100_nm_grains": 51, "lattice_thermal_diffusivity_mm2_per_s": 4.3, "isochoric_heat_capacity_MJ_per_m3_K": 2.14, "heat_carriers": {"median_free_path_nm": 170, "median_speed_km_per_s": 5.6, "median_lifetime_ps": 20, "percent_of_heat_capacity_that_carries_half_the_heat": 0.18}, "frequency_below_which_heat_is_carried_cm-1": {"50%": 76, "90%": 290}, "percent_of_heat_by_frequency_cm-1": {"0 to 50": 20, "50 to 100": 53, "100 to 150": 8, "150 to 200": 4, "200 to 250": 3, "250 to 300": 2, "300 to 350": 2, "350 to 400": 2, "400 to 450": 1, "over 450": 5}, "percent_of_heat_by_branch": {"1": 30, "2": 29, "3": 14, "4": 8, "5": 2, "6": 1, "7 to 90": 17}, "modes_that_carry_the_most_heat": [{"branch": 3, "at": "q = (0, 0, 1/5)", "equivalent_wavevectors": 2, "frequency_cm-1": 76, "speed_km_per_s": 9.8, "lifetime_ps": 33, "percent_of_heat": 6.8}, {"branch": 1, "at": "q = (0, 0, 1/5)", "equivalent_wavevectors": 2, "frequency_cm-1": 44, "speed_km_per_s": 5.6, "lifetime_ps": 94, "percent_of_heat": 6.5}, {"branch": 2, "at": "q = (0, 0, 1/5)", "equivalent_wavevectors": 2, "frequency_cm-1": 47, "speed_km_per_s": 6.1, "lifetime_ps": 77, "percent_of_heat": 6.2}, {"branch": 1, "at": "q = (1/3, 0, −1/5)", "equivalent_wavevectors": 2, "frequency_cm-1": 54, "speed_km_per_s": 5.8, "lifetime_ps": 67, "percent_of_heat": 5.4}, {"branch": 1, "at": "q = (0, 1/7, 0)", "equivalent_wavevectors": 2, "frequency_cm-1": 52, "speed_km_per_s": 5.7, "lifetime_ps": 56, "percent_of_heat": 5.3}, {"branch": 4, "at": "q = (1/3, 0, −1/5)", "equivalent_wavevectors": 2, "frequency_cm-1": 96, "speed_km_per_s": 10, "lifetime_ps": 20, "percent_of_heat": 5.0}, {"branch": 3, "at": "q = (1/3, 0, 0)", "equivalent_wavevectors": 2, "frequency_cm-1": 84, "speed_km_per_s": 9.6, "lifetime_ps": 20, "percent_of_heat": 4.4}, {"branch": 2, "at": "q = (1/3, 0, 0)", "equivalent_wavevectors": 2, "frequency_cm-1": 50, "speed_km_per_s": 5.7, "lifetime_ps": 50, "percent_of_heat": 3.9}], "heat_capacity_weighted_anharmonic_linewidth_percent_of_frequency": 1.5, "cubic_forces_at_classical_thermal_displacements_percent_of_harmonic": 11, "four_phonon_percent_of_heat_carrying_phonons_scattering": 8, "tunnelling_percent_of_conductivity": 9}, "structure": {"cell": {"a": 14.104, "b": 5.356, "c": 9.542, "beta": 110.98}, "sites": [["Mg", "4a", 0, 0.2368, 0], ["Mg", "4a", 0.0514, 0.2595, 0.6291], ["Si", "4a", 0.0288, 0.2249, 0.3183], ["Si", "4a", 0.2192, 0.0047, 0.0171], ["Si", "4a", 0.2253, 0.3119, 0.271], ["Si", "4a", 0.3319, 0.1856, 0.823], ["Si", "4a", 0.3348, 0.4938, 0.5812], ["N", "4a", 0.0937, 0.0455, 0.4749], ["N", "4a", 0.1007, 0.3964, 0.2335], ["N", "4a", 0.2461, 0.0152, 0.3549], ["N", "4a", 0.2585, 0.2783, 0.1142], ["N", "4a", 0.2898, 0.2257, 0.6319], ["N", "4a", 0.3165, 0.4858, 0.891], ["N", "4a", 0.4561, 0.0886, 0.8958], ["N", "4a", 0.4628, 0.4819, 0.6742]], "relaxed_in": "r²SCAN", "starting_structure": "a calculated one from the Open Quantum Materials Database"}, "ground_state": {"method": "r²SCAN", "program": "dft", "energy_above_hull_meV_per_atom": 56, "magnetic_order": "none"}, "notes_on_the_results": {"notes": ["The direction of the lowest principal value lies along b.", "The conductivity would be 9% higher without four-phonon scattering, and unchanged in the relaxation-time approximation.", "Our own correction for the longest sound waves, which phono3py's mesh samples poorly, gives 22% of the conductivity.", "Tunnelling isn't calculated again for the mean values without four-phonon scattering, with one isotope of each element and in grains, but is held at 0.79 W/(m K).", "By the fitted force constants, the lowest optical mode at Γ is 87 cm⁻¹, with 41% of its kinetic energy on Mg (23% on Mg1 and 19% on Mg2), 40% on N (10% on N4) and 18% on Si; and the lowest mode of the waves that double the cell, at the zone-boundary point q = (1, 0, 0), is 81 cm⁻¹, with 51% of its kinetic energy on N (16% on N5 and 12% on N4) and 42% on Si (13% on Si4 and 11% on Si3).", "A separate calculation of its harmonic spectrum, by frozen waves, found no imaginary mode at its own wavevectors."]}, "run_times": {"this_property": ["Drawing of randomly displaced supercells: 6 s on 4 vCPUs (Intel Xeon).", "r²SCAN single point, 146 runs: from 8 s (90 atoms, 4 k-points) to 35 s (150 atoms, 6 k-points) on 16 vCPUs (AMD EPYC), summing to 40 min.", "r²SCAN DFPT permittivity and Born charges with their ground state (30 atoms, 30 k-points, further k-points of its own for the field's response): 28 s on 16 vCPUs (AMD EPYC).", "phono3py and FourPhonon, phonon Boltzmann transport with three-phonon scattering and randomly sampled four-phonon processes, after a fit of force constants to given forces (30 atoms, 210 three-phonon q-points): 20 min on 32 vCPUs (AMD EPYC).", "Together these used 21 vCPU-hours."]}}